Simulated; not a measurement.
{"formula": "Pd2Pt2Zn", "space_group": "Immm", "property": "orbital make-up of the electronic states", "method": {"name": "r²SCAN, with Löwdin's projections of the states", "program": "our DFT code", "known_error": "In our tests on 61 crystals, our DFT code and VASP agreed within 0.05 eV on a centre and 1 point on a share nine times in ten, but another choice of orbitals often changes a share by 10 to 60% of itself, and typically moves a centre by 0.1 eV, or by 0.3 for an early metal's d and 0.7 for a metal's p."}, "notes": ["Our DFT code projects the states on free atoms' orbitals, made orthogonal by Löwdin's method, and our own script averages over energy, so counts and shares are approximate.", "A shell's centre is the mean energy of the middle 80% of its filled states, over all its element's atoms, and its marks are the means around their 10% and 90% points. Its count includes its share of the bonds, so a formally empty shell has one too.", "In our tests against measurement (in arXiv:1505.05245 and arXiv:2007.11150), r²SCAN put the d states of Zn and Cd 1.6 to 3.2 eV too high.", "Energies are from the Fermi level, and states are counted down to −12 eV, or −17 for Zn 3d. A shell may have gaps between its marks, so its centre is a mean and needn't be a level. Weight in a distant band can pull a mark far out, and the centre too.", "Densities of states are of both spins, and are converged to about 5%, except beside narrow peaks and in dips. Those at the Fermi level are averaged over about 0.1 eV, so beside a steep edge they take in its tail.", "The rest of the states lies in shells that aren't named, such as most elements' outer s, or in no orbital, as between the atoms. Most metals' empty p shells aren't projected on, so their neighbours' counts and shares take in part of that weight.", "These states are calculated without spin–orbit coupling, which would split Pt 5d."], "structure": {"cell": {"a": 2.774, "b": 3.86, "c": 13.78}, "sites": [["Pd", "4i", 0, 0, 0.2], ["Pt", "4i", 0, 0, 0.4034], ["Zn", "2a", 0, 0, 0]], "relaxed_in": "r²SCAN", "starting_structure": "a calculated one from the Alexandria database"}, "values": {"filled_shells": {"Pd 4d": {"electrons_per_atom": 9.3, "centre_eV": -2.64, "lower_mark_eV": -4.9, "upper_mark_eV": -0.5}, "Pt 5d": {"electrons_per_atom": 9.1, "centre_eV": -3.05, "lower_mark_eV": -5.4, "upper_mark_eV": -0.7}, "Zn 3d": {"electrons_per_atom": 10.0, "centre_eV": -7.19, "lower_mark_eV": -7.5, "upper_mark_eV": -6.1}}, "states_at_the_fermi_level_per_eV_per_atom": 0.96, "mean_states_per_eV_per_atom_in_ranges_from_the_fermi_level": {"−1.5 to 0 eV": 1.34, "−0.3 to 0 eV": 1.25, "0 to 0.3 eV": 0.56, "0 to 1.5 eV": 0.38}, "shares_at_the_fermi_level_percent": {"Pd 4d": 53, "Pt 5d": 38, "the rest": 8}, "states_at_the_fermi_level_per_eV_per_atom_of_its_element": {"Pd 4d": 1.28, "Pt 5d": 0.92, "Zn 3d": 0.011}}, "ground_state": {"method": "r²SCAN", "program": "our DFT code", "energy_above_hull_meV_per_atom": 43, "magnetic_order": "none"}, "notes_on_the_results": {"notes": ["Within 1.5 eV of the Fermi level the density of states, per eV and atom and averaged over about 0.1 eV, is highest (1.60) at the lower end of that range. Within 1.5 eV of the Fermi level it is lowest (0.25) at +1.35 eV."]}, "run_times": {"this_property": ["Our DFT code, r²SCAN single point with density of states (5 atoms, 13×13×13 k-mesh, 24×24×24 k-mesh for the density of states): 21 s on 16 vCPUs (AMD EPYC)."]}}